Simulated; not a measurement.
{"property": "binding energies and charge levels of a defect pair", "host": "rutile GeO₂", "formula": "GeO2", "space_group": "P4_2/mnm", "defect": "a vacancy of Ge next to a vacancy of O", "symbol": "v_Ge–v_O", "method": "The defects' values and the gaps are calculated by DFT, and not measured. The main ones are the hybrid HSE06's, with PBE0's and r²SCAN's beside them where those were obtained. The program is the DFT code (and for some runs version 0.2.0), a plane-wave PAW code, at 420 eV, with one mean-value k-point in each supercell. In every functional the cell is held at r²SCAN's lattice, and the host's sites and the distances between them are r²SCAN's. At each charge r²SCAN relaxed many starts in the small cell (sites, bonds made or broken, spins and random moves), and the best of those in the main cell. HSE06 then relaxed the best few at the charges that might be stable, with further starts where a carrier might settle on one atom. PBE0, whose gap is wider, relaxed HSE06's lowest states again. Charged cells have Kumagai and Oba's correction (Phys. Rev. B 89, 195205), by our own code, with the static permittivity. Band edges are the perfect crystal's in the same functional, a hybrid's from a coarse mesh plus r²SCAN's change to a fine one, and they aren't shifted to the measured gap. As a check of the size, r²SCAN's lowest structures were relaxed again in the large cell. There is no spin–orbit coupling, dispersion term or vibrational energy. Each run's spin is collinear and fixed. Open shells with no net spin were tried only on dangling bonds in a covalent crystal, or where some moments had turned over by themselves. Holes on separate anions were mostly tried only with parallel spins, so their net spin is undecided.", "known_error": "Against 60 measured levels of pairs, most of them in Si and none a deep one in an oxide, this method's HSE06 missed by 0.09 eV on average and by at most 0.42, so close levels or spins may be in the wrong order, and 14 of the 60 came out metastable or at or beyond a band's edge. Against 18 measured binding energies HSE06 missed by 0.21 eV on average and by at most 0.74, nearly always binding too strongly. Other functionals' values weren't checked against measurements. Levels in wide-gap oxides and nitrides are probably less sure, since they move with the share of exact exchange. The large cell moved about 95% of r²SCAN's levels and bindings by 0.09 eV or less, though it tends to move a layered host's further. Searching 61 defects again, with three times the random moves, found a lower state in HSE06 for 5 of them, by 0.2 to 0.5 eV, and at 7 of 183 stable charges.", "definitions": "The two parts are nearest neighbours of their kinds of site, and an interstitial lies beside its partner or on an atom beside it. A binding energy is the separate parts' energy less the pair's, so it's positive where they attract. At a fixed charge the parts share it in the cheapest way that their counted states allow, which may leave a hole (h⁺) or an electron (e⁻) to the crystal. At a given Fermi level each has its own stable charge, and electrons come and go at that level. A neutral defect is the lowest of its neutral state and its charged ones with their carriers given to the crystal, at the band's edge or self-trapped. Each charge has the lowest sites, shape and spin that were found for it, so a level may join states on unlike sites. Levels are thermodynamic. Stable charges, structures and unlabelled values are HSE06's. A level at or just beyond an edge is of a localised state, and may lie inside the real gap, above all where HSE06's is too narrow. Another functional's values are for the same charges, from its own valence band, and may lie outside its own gap. They're left out where no such state was obtained in it, or its lowest isn't counted. A state isn't counted if a carrier has over 30% of its weight spread on the far half of the atoms, so shallow, hydrogen-like levels are missing, and such a donor or acceptor shows as charged across the gap. Nor is one in which the host breaks down at an extreme charge, by joining its anions with more holes than the parts bring or by further atoms leaving their sites, though most that have a milder charge's shape do count, as do most pairs with v_O at +2. Such states weren't searched in full. A state's energy is its cell's less the perfect cell's, with its electrons exchanged at the valence band's top and no reservoir for its atoms. Its nearest atoms are in Å from its middle. An atom's moment is the spin in its share of the cell, which can be a neighbour's dangling bond's. A small v is a vacancy.", "notes_with_values_in_HSE06_unless_they_name_another_method": ["Some of these results are doubtful; see the notes after them."], "band_gap_eV": {"HSE06": 3.74, "PBE0": 4.47, "r2SCAN": 2.52}, "binding_energies": {"at_fixed_charge": [{"reaction": "v_Ge(0) + v_O(+2) → v_Ge–v_O(+2)", "binding_eV": {"HSE06": 2.15, "r2SCAN": 2.1}}, {"reaction": "v_Ge(-1) + v_O(+2) → v_Ge–v_O(+1)", "binding_eV": {"HSE06": 3.04, "PBE0": 3.04, "r2SCAN": 2.94, "r2SCAN_in_the_large_cell": 2.75}}, {"reaction": "v_Ge(-3) + v_O(+2) → v_Ge–v_O(-1)", "binding_eV": {"HSE06": 4.06, "PBE0": 4.06, "r2SCAN": 3.95, "r2SCAN_in_the_large_cell": 3.86}}, {"reaction": "v_Ge(-4) + v_O(+2) → v_Ge–v_O(-2)", "binding_eV": {"HSE06": 4.53, "PBE0": 4.53, "r2SCAN": 4.51, "r2SCAN_in_the_large_cell": 4.38}}], "by_fermi_level_in_HSE06": [{"fermi_level": "the valence band's top", "reaction": "v_Ge(0) + v_O(+2) → v_Ge–v_O(+2)", "doubt": "Undecided, since in HSE06 it would move by -1.3 eV with the rearranged states that aren't counted.", "binding_eV": {"HSE06": 2.15}}, {"fermi_level": "mid-gap", "reaction": "v_Ge(-3) + v_O(+2) + e⁻ → v_Ge–v_O(-2)", "binding_eV": {"HSE06": 4.37}}, {"fermi_level": "the conduction band's bottom", "reaction": "v_Ge(-4) + v_O(0) → v_Ge–v_O(-2) + 2 e⁻", "binding_eV": {"HSE06": 2.31}}], "between_neutral_defects_in_HSE06": {"binding_eV": {"HSE06": 5.11}, "with_their_carriers_in_the_crystal": []}, "further_apart_in_r2SCAN": {"charge": -2, "about": "Some pairings beyond nearest neighbours, on the nearest pair's kinds of site, each relaxed once at its spin, with no search. A negative energy means that it's bound more strongly.", "pairings": [{"sites_apart_Å": 3.35, "energy_above_the_nearest_pair_eV": {"r2SCAN": 2.12}}, {"sites_apart_Å": 3.45, "energy_above_the_nearest_pair_eV": {"r2SCAN": 1.93}}, {"sites_apart_Å": 3.93, "energy_above_the_nearest_pair_eV": {"r2SCAN": 2.36}}, {"sites_apart_Å": 4.33, "energy_above_the_nearest_pair_eV": {"r2SCAN": 1.44}}, {"sites_apart_Å": 4.41, "energy_above_the_nearest_pair_eV": {"r2SCAN": 1.92}}]}}, "stable_charges_in_HSE06": [2, 1, -1, -2], "charge_transition_levels": [{"transition": "(+2/+1)", "above_valence_band_eV": {"HSE06": 0.82, "r2SCAN": -0.06}, "below_conduction_band_in_HSE06_eV": 2.92}, {"transition": "(+1/-1)", "above_valence_band_eV": {"HSE06": 1.28, "PBE0": 1.68, "r2SCAN": 0.23, "r2SCAN_in_the_large_cell": 0.18}, "below_conduction_band_in_HSE06_eV": 2.46}, {"transition": "(-1/-2)", "above_valence_band_eV": {"HSE06": 1.56, "PBE0": 1.95, "r2SCAN": 0.77, "r2SCAN_in_the_large_cell": 0.82}, "below_conduction_band_in_HSE06_eV": 2.18}], "levels_of_metastable_charges_between": [{"transition": "(+1/0)", "above_valence_band_eV": {"HSE06": 1.48, "r2SCAN": 0.15}, "below_conduction_band_in_HSE06_eV": 2.26}, {"transition": "(0/-1)", "above_valence_band_eV": {"HSE06": 1.09, "r2SCAN": 0.32}, "below_conduction_band_in_HSE06_eV": 2.65}], "levels_at_or_just_beyond_an_edge_in_HSE06": [{"transition": "(-2/-4)", "above_valence_band_eV": {"HSE06": 3.97, "r2SCAN": 2.97}, "below_conduction_band_in_HSE06_eV": -0.23}], "parts_alone": {"v_Ge": {"stable_charges_in_HSE06": [0, -1, -2, -3, -4], "charge_transition_levels": [{"transition": "(0/-1)", "above_valence_band_eV": {"HSE06": 1.7, "PBE0": 2.09, "r2SCAN": 0.78}, "below_conduction_band_in_HSE06_eV": 2.04}, {"transition": "(-1/-2)", "above_valence_band_eV": {"HSE06": 1.76, "PBE0": 2.14, "r2SCAN": 0.58, "r2SCAN_in_the_large_cell": 0.57}, "below_conduction_band_in_HSE06_eV": 1.98}, {"transition": "(-2/-3)", "above_valence_band_eV": {"HSE06": 1.83, "PBE0": 2.23, "r2SCAN": 0.9, "r2SCAN_in_the_large_cell": 0.9}, "below_conduction_band_in_HSE06_eV": 1.91}, {"transition": "(-3/-4)", "above_valence_band_eV": {"HSE06": 2.03, "PBE0": 2.42, "r2SCAN": 1.32, "r2SCAN_in_the_large_cell": 1.34}, "below_conduction_band_in_HSE06_eV": 1.71}]}, "v_O": {"stable_charges_in_HSE06": [2, 0], "charge_transition_levels": [{"transition": "(+2/0)", "above_valence_band_eV": {"HSE06": 2.63, "PBE0": 3.02, "r2SCAN": 1.64, "r2SCAN_in_the_large_cell": 1.67}, "below_conduction_band_in_HSE06_eV": 1.11}], "levels_of_metastable_charges_between": [{"transition": "(+2/+1)", "above_valence_band_eV": {"HSE06": 2.74, "PBE0": 3.14, "r2SCAN": 1.69, "r2SCAN_in_the_large_cell": 1.75}, "below_conduction_band_in_HSE06_eV": 1.0}, {"transition": "(+1/0)", "above_valence_band_eV": {"HSE06": 2.52, "PBE0": 2.9, "r2SCAN": 1.58, "r2SCAN_in_the_large_cell": 1.6}, "below_conduction_band_in_HSE06_eV": 1.22}]}}, "states": [{"method": "HSE06", "charge": 3, "stable_for_fermi_levels_eV": null, "net_spin_μB": 1, "structure": "A 3-fold site of O is empty. A 6-fold site of Ge is empty. The two empty sites are 1.88 Å apart. Of the host's other atoms, these have drawn together: O–O from 2.42 to 1.33 Å. Of the host's other atoms, these have drawn apart: Ge–O from 1.91 to 2.57 Å and Ge–O from 1.91 to 2.72 Å. Its largest moments, in μB, are 0.87 on O, 0.87 on O, -0.47 on O and -0.47 on O. With opposed moments it may be a broken-symmetry stand-in, in which case the true spin state and the gaps to other spins may differ.", "energy_eV": {"HSE06": 4870.7}, "of_which_Kumagai_Oba_correction_eV": 0.25}, {"method": "HSE06", "charge": 2, "stable_for_fermi_levels_eV": [0.0, 0.82], "net_spin_μB": 2, "structure": "One O lies between the sites, with 1 O at 1.18 Å. A 3-fold site of O is empty, 1.87 Å from the O. A 6-fold site of Ge is empty, 1.07 Å from the O. A 3-fold site of O is empty, 1.25 Å from the O. Its largest moments, in μB, are 1.00 on O and 0.86 on O.", "energy_eV": {"HSE06": 4869.932}, "of_which_Kumagai_Oba_correction_eV": -0.12, "nearest_atoms": ["O 0.02 -0.24 0.46", "O 0.82 -0.05 1.30", "O -0.71 1.57 -1.18", "O 1.55 2.17 0.32", "O -0.77 1.65 1.88", "Ge -2.15 -1.47 -1.27", "Ge -2.16 -1.47 1.92", "Ge -0.01 1.00 -2.65", "O -2.74 -2.06 0.33", "Ge 2.58 -1.61 -1.11", "O 1.56 -2.28 0.31", "O 1.49 -2.18 -2.48", "O 3.17 -0.52 -2.48", "O -0.69 -2.66 -1.09", "O -0.69 -2.66 1.75"], "next_state_found": {"method": "HSE06", "higher_by_eV": {"HSE06": 0.46}, "net_spin_μB": 2, "structure": "A 6-fold site of Ge is empty. A 3-fold site of O is empty. The two empty sites are 1.88 Å apart. Of the host's other atoms, these have drawn together: O–O from 2.68 to 1.28 Å. Of the host's other atoms, these have drawn apart: O–Ge from 1.88 to 2.83 Å and Ge–O from 1.91 to 3.03 Å. Its largest moments, in μB, are 0.88 on O, 0.57 on O and 0.39 on O."}}, {"method": "HSE06", "charge": 1, "stable_for_fermi_levels_eV": [0.82, 1.28], "net_spin_μB": 1, "structure": "One O lies between the sites, with 1 O at 1.29 Å. A 3-fold site of O is empty, 2.31 Å from the O. A 6-fold site of Ge is empty, 1.41 Å from the O. A 3-fold site of O is empty, 1.19 Å from the O. Its largest moments, in μB, are 0.63 on O and 0.31 on O.", "energy_eV": {"HSE06": 4870.749}, "of_which_Kumagai_Oba_correction_eV": -0.212, "nearest_atoms": ["O -0.09 0.41 -0.75", "O 0.83 0.15 -1.62", "O -0.68 -1.62 1.26", "O 1.59 -2.21 -0.23", "Ge -2.03 1.35 -1.80", "O -0.73 -1.76 -1.78", "Ge -2.09 1.40 1.36", "Ge 0.02 -1.05 2.74", "O -2.66 1.98 -0.24", "Ge 2.60 1.53 1.20", "O -0.65 2.66 -1.68", "O 1.59 2.23 -0.19", "O 3.19 0.46 2.58", "O 1.52 2.13 2.58", "O 3.19 0.48 -0.19", "O -0.65 2.62 1.19", "O 1.52 -2.17 2.63"], "next_state_found": {"method": "HSE06", "higher_by_eV": {"HSE06": 0.14}, "net_spin_μB": 1, "structure": "One O lies between the sites, with 1 O at 1.29 Å and 1 Ge at 2.18 Å. A 6-fold site of Ge is empty, 1.57 Å from the O. A 3-fold site of O is empty, 3.07 Å from the O. A 3-fold site of O is empty, 1.12 Å from the O. Its largest moments, in μB, are 0.59 on O and 0.33 on O."}}, {"method": "HSE06", "charge": 0, "stable_for_fermi_levels_eV": null, "net_spin_μB": 2, "structure": "A 6-fold site of Ge is empty. A 3-fold site of O is empty. The two empty sites are 1.88 Å apart. Its largest moments, in μB, are 0.88 on O and 0.88 on O.", "energy_eV": {"HSE06": 4872.226}, "of_which_Kumagai_Oba_correction_eV": 0}, {"method": "HSE06", "charge": -1, "stable_for_fermi_levels_eV": [1.28, 1.56], "net_spin_μB": 1, "structure": "A 6-fold site of Ge is empty. A 3-fold site of O is empty. The two empty sites are 1.88 Å apart. Its largest moments, in μB, are 0.89 on O.", "energy_eV": {"HSE06": 4873.318}, "of_which_Kumagai_Oba_correction_eV": 0.431, "nearest_atoms": ["O 1.31 -1.31 -2.19", "O 1.29 -1.29 0.80", "O -0.98 -1.83 -0.72", "O 1.83 0.98 -0.72", "O -0.49 0.49 -2.24", "Ge 0.62 -0.61 2.23", "Ge -1.95 1.95 0.69", "O -0.89 2.56 2.09", "O -2.56 0.89 2.09", "O -0.92 -1.72 2.13", "O 1.72 0.92 2.13"], "next_state_found": {"method": "HSE06", "higher_by_eV": {"HSE06": 0.07}, "net_spin_μB": 1, "structure": "A 6-fold site of Ge is empty. A 3-fold site of O is empty. The two empty sites are 1.88 Å apart. Its largest moments, in μB, are 0.90 on O."}}, {"method": "HSE06", "charge": -2, "stable_for_fermi_levels_eV": [1.56, 3.74], "net_spin_μB": 0, "structure": "A 6-fold site of Ge is empty. A 3-fold site of O is empty. The two empty sites are 1.88 Å apart.", "energy_eV": {"HSE06": 4874.874}, "of_which_Kumagai_Oba_correction_eV": 1.119, "nearest_atoms": ["O -1.29 -1.29 0.79", "O -1.32 -1.32 -2.24", "O -1.82 1.00 -0.71", "O 1.00 -1.82 -0.71", "O 0.49 0.49 -2.23", "Ge -0.61 -0.61 2.23", "Ge 1.96 1.96 0.68", "O 0.90 2.57 2.08", "O 2.57 0.90 2.08", "O -1.72 0.92 2.13", "O 0.92 -1.72 2.13"]}, {"method": "HSE06", "charge": -3, "stable_for_fermi_levels_eV": null, "net_spin_μB": 1, "structure": "A 6-fold site of Ge is empty. A 3-fold site of O is empty. The two empty sites are 1.88 Å apart. Its largest moments, in μB, are 0.45 on Ge.", "energy_eV": {"HSE06": 4879.308}, "of_which_Kumagai_Oba_correction_eV": 2.035}, {"method": "HSE06", "charge": -4, "stable_for_fermi_levels_eV": null, "net_spin_μB": 0, "structure": "A 6-fold site of Ge is empty. A 3-fold site of O is empty. The two empty sites are 1.88 Å apart. Of the host's other atoms, these have drawn together: Ge–Ge from 3.43 to 2.69 Å. Of the host's other atoms, these have drawn apart: O–Ge from 1.91 to 2.80 Å.", "energy_eV": {"HSE06": 4882.822}, "of_which_Kumagai_Oba_correction_eV": 3.201}], "search": {"charges_tried": [-4, -3, -2, -1, 0, 1, 2, 3, 4], "r2SCAN_relaxations_in_the_small_cell": 595, "r2SCAN_relaxations_in_the_main_cell": 70, "HSE06_relaxations": 45}, "host_crystal": {"lattice": "relaxed in r²SCAN", "primitive_cell_Å": ["0.0000 0.0000 2.8698", "4.4105 0.0000 0.0000", "0.0000 4.4105 0.0000"], "atoms_Å": ["Ge 0.0000 0.0000 0.0000", "Ge 2.2052 2.2052 1.4349", "O 1.3496 1.3496 0.0000", "O 3.0609 3.0609 0.0000", "O 0.8556 3.5549 1.4349", "O 3.5549 0.8556 1.4349"], "static_permittivity_in_r2SCAN_xx_yy_zz": [14.1, 14.1, 10.4], "supercells": {"small": {"atoms": 84, "nearest_image_Å": 9.7}, "main": {"atoms": 144, "nearest_image_Å": 12.3, "matrix": [[3, 0, 2], [-3, 2, 0], [-3, 0, 2]], "k_point": [0.23, -0.23, 0.25]}, "large": {"atoms": 360, "nearest_image_Å": 16.4}}}, "notes_on_the_results": {"notes_with_values_in_HSE06_unless_they_name_another_method": ["v_Ge–v_O(+2) is metastable: in r²SCAN the same atoms are 0.25 eV lower as another defect, which isn't counted and wasn't itself searched. There: One O lies 0.59 Å from a 6-fold site of Ge, with 2 O at 1.43 to 1.48 Å. A 3-fold site of O is empty, 1.87 Å from the O. A 3-fold site of O is empty, 2.06 Å from the O. The two empty sites are 3.75 Å apart.", "v_Ge–v_O(+2) has more of the host's atoms off their sites than at -2, so its further carriers may be held by the rearranged host as much as by the defect.", "v_Ge–v_O(+2) wasn't searched in full, and its shape wasn't carried to further charges.", "v_Ge–v_O(+1) has more of the host's atoms off their sites than at -2, so its further carriers may be held by the rearranged host as much as by the defect.", "v_Ge–v_O(-4) has a charge correction of 3.2 eV, so its energy is less sure.", "In r²SCAN, at some Fermi levels, the atoms of v_Ge–v_O are lower as another defect of charge +2, which isn't counted. There: One O lies 0.59 Å from a 6-fold site of Ge, with 2 O at 1.43 to 1.48 Å. A 3-fold site of O is empty, 1.87 Å from the O. A 3-fold site of O is empty, 2.06 Å from the O. The two empty sites are 3.75 Å apart.", "v_Ge–v_O(+3) has a state in which atoms of the host have joined or left their sites to take the further holes, which isn't counted. It would lie under the less positive charges for a Fermi level below 0.59 eV.", "v_Ge(0) is metastable: in r²SCAN the same atoms are 0.27 eV lower as another defect, which isn't counted and wasn't itself searched. There: One O lies 0.83 Å from a 6-fold site of Ge, with 2 O at 1.37 to 1.53 Å. A 3-fold site of O is empty, 1.73 Å from the O.", "v_Ge(0) has more of the host's atoms off their sites than at -4, so its further carriers may be held by the rearranged host as much as by the defect.", "v_Ge(-1) has more of the host's atoms off their sites than at -4, so its further carriers may be held by the rearranged host as much as by the defect.", "v_Ge(-4) has a charge correction of 3.1 eV, so its energy is less sure.", "In r²SCAN, at some Fermi levels, the atoms of v_Ge are lower as another defect of charge +1, which isn't counted. There: One O lies 0.68 Å from a 6-fold site of Ge, with 2 O at 1.40 to 1.43 Å. A 3-fold site of O is empty, 1.97 Å from the O. Its largest moments, in μB, are 0.48 on O and 0.29 on O.", "v_Ge(+1) has a state in which atoms of the host have joined or left their sites to take the further holes, which isn't counted. It would lie under the less positive charges for a Fermi level below 1.40 eV.", "v_Ge(+2) has a state in which atoms of the host have joined or left their sites to take the further holes, which isn't counted. It would lie under the less positive charges for a Fermi level below 0.95 eV."]}, "run_times": ["search of many r²SCAN relaxations, four at a time, in the small cell, 15 runs (82 to 83 atoms): 723 to 3,170 s each on 16 vCPUs (AMD EPYC).", "r²SCAN relaxation, in the main cell, 76 runs: 38 to 445 s each on 8 vCPUs (AMD EPYC, Intel Xeon).", "HSE06 band edges, in the primitive cell (6 atoms): 9 s on 32 vCPUs (AMD EPYC).", "r²SCAN band edges, in the primitive cell, 2 runs (6 atoms): 5 to 11 s each on 32 vCPUs (AMD EPYC).", "HSE06 relaxation, in the main cell, 46 runs: 5 to 29 s each on one H100.", "r²SCAN relaxation, in the large cell, 5 runs: 5 to 15 s each on one H100.", "PBE0 relaxation, in the main cell, 5 runs: 5 to 9 s each on one H100.", "PBE0 band edges, in the primitive cell (6 atoms): 12 s on 32 vCPUs (AMD EPYC)."]}